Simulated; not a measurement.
{"formula": "CuHgPdO4", "space_group": "Imma", "property": "magnetic ordering temperature, exchange couplings and magnons", "method": {"name": "r²SCAN+U (U = 3 eV on Cu) fit to collinear orders' energies, with a classical Monte Carlo", "program": "The DFT code and UppASD 6.0.2", "known_error": "Our tests had too few crystals with such spins to give its error."}, "notes": ["These values belong to the calculated collinear order, which may well not be the real one, and another order would have others.", "The couplings are from the energies of collinear orders, with the relaxed crystal held. 15 runs were made, in cells of up to 28 atoms. The k-meshes have 63 to 125 points.", "Without a U, this fit gave KCuF₃ five times its measured temperature, so with spins on Cu its temperatures may be far too high.", "The model leaves out anisotropy, which can hold a collinear order against a small gain.", "The Curie–Weiss temperature is much rougher than an ordering temperature, and can have the wrong sign where couplings compete.", "A coupling's neighbours are the number of such pairs that an atom of its first site has, on average.", "With the same couplings, quantum spins S would have mean-field and Curie–Weiss temperatures (S + 1)/S times as large as these classical ones.", "With a U the couplings and magnons may still be too strong. Classical spins order too low, which can hide that in the temperature.", "The values leave out spin–orbit coupling.", "The remaining notes are on the crystal's structure and ground state.", "In our tests on ten oxides and oxychlorides of divalent Cu, the gap in r²SCAN with a U missed measured ones by 0.4 eV on average, and was from 1.0 too narrow to 0.4 too wide.", "r²SCAN+U can choose the wrong magnetic order, or give one to a crystal that really has none.", "Where Cu is beyond divalent, the gap and the moments can be false: r²SCAN with a U gave both to LaCuO₃, whose films are paramagnetic metals (Wang et al., arXiv:2504.07369, 2025)."], "caution": "Some of these results are doubtful; see the notes after them.", "structure": {"cell": {"a": 5.742, "b": 6.159, "c": 9.743}, "sites": [["Cu", "4c", 0.25, 0.25, 0.25], ["Hg", "4e", 0, 0.25, 0.6619], ["Pd", "4a", 0, 0, 0], ["O", "8h", 0, 0.0412, 0.2049], ["O", "8i", 0.225, 0.25, 0.9997]], "relaxed_in": "r²SCAN+U (U = 3 eV on Cu)", "starting_structure": "a calculated one from the Alexandria database"}, "values": {"neel_temperature_K": null, "mean_field_temperature_K": null, "curie_weiss_temperature_K": -6.9, "model_keeps_the_order": false, "magnon_bandwidth_meV": null, "mean_spins_with_what_they_induce_μB": {"Cu": 1.0}, "chief_couplings": [{"pair": "Cu–Cu", "distance_Å": 2.87, "neighbours": 2, "spins": "half opposed", "J_meV": 2.43}, {"pair": "Cu–Cu", "distance_Å": 5.74, "neighbours": 2, "spins": "opposed", "J_meV": -2.57}, {"pair": "Cu–Cu", "distance_Å": 6.16, "neighbours": 2, "spins": "opposed", "J_meV": -1.39}, {"pair": "Cu–Cu", "distance_Å": 6.44, "neighbours": 4, "spins": "half opposed", "J_meV": 0.3}, {"pair": "Cu–Cu", "distance_Å": 6.44, "neighbours": 4, "spins": "half opposed", "J_meV": 0.17}, {"pair": "Cu–Cu", "distance_Å": 6.8, "neighbours": 4, "spins": "half opposed", "J_meV": -0.15}]}, "ground_state": {"method": "r²SCAN+U", "program": "dft", "energy_above_hull_meV_per_atom": 5, "magnetic_order": "antiferromagnetic"}, "notes_on_the_results": {"notes": ["They are fitted to E = −Σ J e·e over pairs of unit vectors, so a positive J favours parallel spins. There are 7 couplings, out to 6.8 Å, which take in those of longer bonds. Of the couplings, 1 is too small to tell from none, and taken as none. The fit misses the energies by 0.10 meV per spin, where those energies span 11 meV per spin.", "All of one atom's couplings add up to: Cu +7.92 meV. In such a sum each counts as positive where it favours this order. In the model, parallel spins lie 4.9 meV per spin above this order, with the structure held.", "Cooled in UppASD, the model ends in a spiral or canted state, 0.37 meV per spin below this order. That gain is 8.5% of the cooled state's energy. In that state the Cu–Cu pairs at 2.87 Å that are opposed in this order have a mean cosine of +0.27, and the Cu–Cu pairs at 2.87 Å that are parallel in this order have a mean cosine of +0.27.", "In a classical Monte Carlo (UppASD) the cooled state orders at 14 K, against 33 K in mean field. Since that state isn't the collinear order that was calculated, neither of its temperatures is given as a value. In one direction its order has next to no stiffness, since its layers or chains are hardly coupled or since couplings cancel, and a lone layer or chain of such spins never quite orders. So the Monte Carlo's figure is only an estimate: the temperature at which the order spreads across the finite sample that was simulated, or across one of its layers. Whether and where the real crystal orders would depend on its anisotropy and on quantum fluctuations, which are left out."]}, "run_times": {"this_property": ["r²SCAN+U single point, 14 runs (spin-polarised): from 10 s to 46 s (both of those: 28 atoms, 64 k-points) on 16 vCPUs, summing to 6.4 min.", "r²SCAN+U single point (14 atoms, 5×5×5 k-mesh, spin-polarised): 33 s on 4 vCPUs (Intel Xeon).", "UppASD, classical Heisenberg Monte Carlo temperature scan with the model's ground state (4 spins and 36 couplings per cell, supercells of some thousands of spins): 1.9 min on 16 vCPUs (AMD EPYC).", "Together these used 2.2 vCPU-hours."]}}